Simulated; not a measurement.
{"formula": "(NH4)2SnCl6", "space_group": "Fm-3m", "property": "relaxed structure and formation energy", "method": {"name": "r²SCAN+rVV10", "program": "dft", "known_error": "On molecular and organic crystals with hydrogen in our tests, none with a Hubbard U, it put 14 formation energies 0.1 eV per atom below their measured enthalpies, and made volumes 5% too small, on average. Its competing phases and elements may have used any of our builds. Put on one zero, their energies agreed within 0.13 meV per atom in nine of ten, but about one magnetic run in fifty ended in another state."}, "notes": ["A learned potential took the relaxation's first steps, and DFT finished it. No distortion of lower symmetry was looked for, except any that an order of spins or orbitals brings, so the crystal may be unstable against one.", "The values with spin–orbit coupling rest on a further run, with no atom moved. All the others leave it out.", "The hull is built from a list of measured and predicted phases of these elements, in the same method. Most of those were relaxed by a learned potential and then loosely by DFT, which in a few left the potential's cell as it was.", "The formation energy leaves out zero-point energy, which matters with so much hydrogen, and in our tests those of compounds rich in N–H bonds lay 0.06 to 0.19 eV per atom below their measured enthalpies.", "The cohesive energy is relative to free atoms, and not to free molecules.", "In a crystal of molecules, the gap in r²SCAN+rVV10 was typically 35 to 45% narrower than by G₀W₀ in our tests."], "caution": "Some of these results are doubtful; see the notes after them.", "structure": {"cell": {"a": 9.921}, "sites": [["N", "8c", 0.25, 0.25, 0.25], ["H", "32f", 0.3097, 0.3097, 0.3097], ["Sn", "4a", 0, 0, 0], ["Cl", "24e", 0.2462, 0, 0]], "relaxed_in": "r²SCAN+rVV10", "before_relaxation": {"source": "a measured one from the Crystallography Open Database", "space_group": "Fm-3m", "cell": {"a": 10.064}, "sites": [["N", "8c", 0.25, 0.25, 0.25], ["H", "32f", 0.307, 0.307, 0.307], ["Sn", "4a", 0, 0, 0], ["Cl", "24e", 0.2413, 0, 0]]}}, "values": {"formation_energy_eV_per_atom": -0.899, "energy_above_hull_meV_per_atom": 0, "cohesive_energy_eV_per_atom": 3.23, "band_gap_eV": 2.78, "gap_is_direct": true, "least_direct_gap_eV": 2.78, "density_g_per_cm3": 2.5, "volume_Å3_per_atom": 14.36, "magnetic_order": "none", "formation_energy_with_spin_orbit_eV_per_atom": -0.897, "band_gap_with_spin_orbit_eV": 2.77, "least_direct_gap_with_spin_orbit_eV": 2.77, "dimensions_of_bonding": 0, "is_polar": false, "nearest_neighbours_Å": {"N–H": 1.03, "Sn–Cl": 2.44}, "neighbours": {"N": "4 H at 1.03 Å", "H": "1 N at 1.03 Å, facing 3 Cl at 2.74 Å (N–H···Cl 131°)", "Sn": "6 Cl at 2.44 Å [SnCl₆ octahedron]", "Cl": "1 Sn at 2.44 Å"}, "lowest_mixture_of_other_formulas": [{"formula": "NH4Cl", "space_group": "P-43m", "share_of_atoms": 0.706, "formation_energy_eV_per_atom": -0.706, "structure_is_from": "the Materials Project"}, {"formula": "SnCl4", "space_group": "P2_1/c", "share_of_atoms": 0.294, "formation_energy_eV_per_atom": -1.183, "structure_is_from": "the Materials Project"}], "energy_above_that_mixture_meV_per_atom": -52}, "measured": ["Measured at an unlisted temperature: a = 10.064 Å (Demartin et al., The Canadian Mineralogist, 2009; COD 9013381). The relaxed volume is 4.2% smaller. In the measured cell, the relaxed fractional coordinates put every atom within 0.05 Å of its measured place.", "The measured refractive index is 1.688, in white light, by immersion in oils, on a powder (Swanson et al., NBS Circular 539, 1955).", "Measured: density 2.4 g/cm³ (cubic, single crystal, 292 K).", "Measured: formation enthalpy -1237 kJ/mol (single crystal, 298 K).", "Measured: formation enthalpy -295.6 kcal/mol, or -0.754 eV/atom (298 K).", "Measured: volume 14.99 Å³/atom (diffraction)."], "notes_on_the_results": {"notes": ["The strongest bonds, judged by their lengths, form separate SnCl₆ and NH₄ groups, and the shortest contact between those is H–Cl at 2.74 Å. Between atoms other than H it is N–Cl at 3.51 Å.", "The formation energy is relative to N₂ molecules, H₂ molecules, grey Sn and Cl₂ molecules.", "Learned potentials relaxed some other structures of this formula and put them higher, and DFT didn't calculate them, so one may still be lower.", "The relaxed crystal is itself among the listed phases, one from the Materials Project, and the Materials Project or the COD lists a sample in its space group.", "No moments survive from a start with parallel spins.", "The band gap is direct, at Γ."]}, "run_times": {"relaxation_and_ground_state": ["r²SCAN+rVV10 single point, 2 runs (17 atoms): 4 s (3×3×3 k-mesh) and 8 s (4×4×4 k-mesh, spin-polarised) on 4 vCPUs (AMD EPYC).", "r²SCAN+rVV10 relaxation (17 atoms, 4×4×4 k-mesh, 6 steps): 16 s on 4 vCPUs (AMD EPYC).", "r²SCAN+rVV10 relaxation (17 atoms, 6×6×6 k-mesh, 2 steps): 6 s on 16 vCPUs (AMD EPYC).", "r²SCAN+rVV10 single point with band energies, 2 runs (17 atoms, 4×4×4 k-mesh): 7 s (bands at 20 k-points) and 8 s (bands at 2 k-points) on 4 vCPUs (AMD EPYC).", "r²SCAN+rVV10+SOC single point with band energies (17 atoms, 3×3×3 k-mesh, bands at 7 k-points): 4 s on 16 vCPUs (AMD EPYC).", "Together these used 5.5 vCPU-minutes."]}}